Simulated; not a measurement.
{"material": "amorphous Hf₆₂Si₃₈ oxynitride with 50% N", "nominal_atomic_percent": {"Hf": 23.85, "N": 30.77, "O": 30.77, "Si": 14.62}, "how_its_cells_were_made": "The learned potential PET-MAD-S 1.6 cooled 6 melts of about 102 atoms (starting temperature 4000 to 4500 K) at 89 to 99 K/ps, with its pressure corrected to DFT's, to 45% of their starting temperature, and then to 300 K in a few ps. VASP, in r²SCAN+rVV10 without spin, then relaxed each glass's atoms and volume at 0 K. Springs kept the hot anions from pairing. So fast a quench leaves more disorder than a real glass has, and the composition may really crystallise or unmix.", "cells": 6, "density": {"method": "The volume that VASP's r²SCAN+rVV10 gave after the learned potential's quench.", "known_error": "It was 4% from the measured density (root mean square) in 45 oxide glasses and dense films.", "g_per_cm3": 7.36}, "thermal_conductivity": {"method": "Calculated by the harmonic theory of Allen and Feldman, in r²SCAN+rVV10 without spin, by our plane-wave PAW DFT code. That relaxed each cell's atoms again at its volume, to 0.003 eV/Å, and found its force constants by perturbation theory, at 500 eV and Γ. They were interpolated to 4×4×4 wavevectors, with the long-ranged forces of the Born charges. A mode's diffusivity sums its couplings to the others by the heat flux, and we gave that sum's delta function a Gaussian's standard deviation of 1.3 to 1.4 meV, which is four spacings of the lower half of the modes. The modes have Bose–Einstein statistics, and the structure is frozen at every temperature. Anharmonicity, the long free paths of sound waves, any electrons' heat and a film's interfaces are left out.", "known_error": "It usually reads low, and it failed its check on films. For about 55 bulk oxide glasses at room temperature, it gave a median 0.8 of the measured value, and 0.65 to 1.1 for eight in ten. About a quarter of those were measured as diffusivities, which we multiplied by our own heat capacities. For 19 oxide and nitride films the median was 0.8 too, but that range was 0.5 to 1.6, and it predicted the changes between one laboratory's films no better than assuming none. In–Zn and In–Ga–Zn oxides read 0.45 to 0.75, and no oxide of Hf or Zr could be checked. Other temperatures are nearly unchecked, and the cold values can be much lower still, as Si₃N₄'s was at 100 K.", "numerical_tests": "In tests on three to fourteen oxide cells each, other k-points, a higher cutoff or HSE06 moved the value at 300 K by under 2%. Twice the atoms moved Al₂O₃'s by 2%, and SiO₂'s by −1 ± 8%. VASP's force constants, with our own sum, agreed within 3% in two cells.", "at_300_k_w_per_m_k": 0.651, "its_standard_error_over_the_cells": 0.009, "by_cell_at_300_k_w_per_m_k": {"1": 0.649, "2": 0.64, "3": 0.65, "4": 0.696, "5": 0.638, "6": 0.633}, "thermal_diffusivity_at_300_k_mm2_per_s": 0.291, "by_temperature_w_per_m_k": {"100 K": 0.314, "150 K": 0.43, "200 K": 0.523, "250 K": 0.596, "300 K": 0.651, "400 K": 0.725, "500 K": 0.77, "600 K": 0.798}}, "minimum_thermal_conductivity": {"method": "Cahill and Pohl's formula, for comparison, with the speeds of sound from Voigt's averages of VASP's r²SCAN+rVV10 elastic constants. For those a learned potential proposed how the ions follow a strain.", "known_error": "For about 75 oxides and nitrides, the value at 300 K was a median 1.0 times the measured one, and 0.7 to 1.6 for eight in ten. Such cells' Young's moduli average about a fifth under the measured ones, so the speeds are probably a tenth low.", "longitudinal_and_transverse_speeds_km_per_s": [5.17, 2.74], "at_300_k_w_per_m_k": 0.97, "at_high_temperature_w_per_m_k": 1.1}, "thermodynamics": {"method": "Our harmonic sums over the same r²SCAN+rVV10 modes of our DFT code, at constant volume.", "known_error": "They weren't checked against measurements. They leave out anharmonicity, expansion, the glass transition and the configurational entropy.", "heat_capacity_j_per_g_k": {"100 K": 0.121, "150 K": 0.181, "200 K": 0.231, "250 K": 0.272, "300 K": 0.304, "400 K": 0.349, "500 K": 0.377, "600 K": 0.395}, "vibrational_entropy_at_300_k_j_per_k_and_mole_of_atoms": 17.5, "zero_point_energy_mev_per_atom": 83.0}, "vibrations": {"method": "Our sums over the same harmonic r²SCAN+rVV10 modes and Allen–Feldman diffusivities of our DFT code, with the cells pooled. A participation ratio is 1 where all atoms share a mode's energy equally.", "known_error": "They weren't checked against measurements. In four cells of various glasses, VASP's wavenumbers agreed within about 5 cm⁻¹ (root mean square). So small a cell describes the lowest band poorly, and overstates a localised mode's participation ratio.", "columns": ["per cent of the modes", "their mean diffusivity in mm²/s", "per cent of the conductivity at 300 K", "their mean participation ratio at Γ", "per cent of the infrared intensity at Γ, by the Born charges of every cell"], "by_wavenumber_per_cm": {"0 to 100": [8.6, 0.517, 22.1, 0.19, 0.6], "100 to 200": [16.7, 0.3, 24.2, 0.24, 3.0], "200 to 300": [12.1, 0.236, 12.8, 0.33, 8.0], "300 to 400": [11.9, 0.259, 12.3, 0.34, 10.8], "400 to 500": [11.9, 0.266, 11.0, 0.33, 13.3], "500 to 600": [10.5, 0.259, 8.0, 0.29, 15.6], "600 to 700": [7.6, 0.262, 4.7, 0.24, 11.5], "700 to 800": [6.1, 0.182, 2.1, 0.19, 9.0], "800 to 900": [5.8, 0.163, 1.4, 0.13, 10.5], "900 to 1000": [5.1, 0.157, 0.9, 0.11, 9.8], "1000 to 1100": [3.1, 0.163, 0.4, 0.08, 6.4], "1100 to 1200": [0.7, 0.052, 0.0, 0.03, 1.6]}}, "dielectric_response": {"method": "Perturbation theory in r²SCAN+rVV10 by our DFT code, on a shifted 2×2×2 mesh, with the ions' part from the harmonic modes at Γ. One soft mode can dominate that part in a cell, so these are medians over every cell.", "known_error": "These weren't themselves checked against measurements. In 356 oxide cells both constants were a median 2% above those of a method in VASP, whose static constant erred by about 25% against measured oxides. That one was 1.6 to 1.8 times too high for five of nine films with much La or Zr, and only 0.4 to 0.6 of the four highest measured constants, those of Nb₂O₅, SrTa₂O₆, LaLuO₃ and a bismuth borate.", "electronic_dielectric_constant": 4.74, "static_dielectric_constant": 15.7, "mean_born_charges_e": {"Hf": 4.65, "N": -2.83, "O": -2.39, "Si": 3.42}}, "run_times": ["r²SCAN+rVV10 relaxation, perturbation theory with a field and Allen–Feldman sums in our DFT code, 6 runs (96 to 104 atoms): 647 to 820 s each on 16 vCPUs (AMD EPYC)."]}